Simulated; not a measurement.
{"formula": "K2Ti6O13", "space_group": "C2/m", "property": "the paramagnet's gap, local moments and mass enhancement, from its d electrons' repulsion", "method": {"name": "DFT+DMFT, starting from the crystal as relaxed in r²SCAN", "program": "w2dynamics 1.1.5; Quantum ESPRESSO 7.5; TRIQS 4.0.2", "settings": {"double_counting": "following", "kelvin": 600, "anion_u": true}, "run_in": "r²SCAN+DMFT at 600 K", "by_quantity": ["band gap: r²SCAN+DMFT at 600 K, paramagnetic"], "in_general": "Dynamical mean-field theory solves open d shells' density–density repulsion by quantum Monte Carlo, without magnetic order, spin–orbit coupling or correlations between atoms. It starts from DFT, with a fixed U lowering anions' p levels. U is from linear response (±0.5 eV), and J 70% of the atom's. Gaps are mostly within 1 eV of measurement (Fe₂O₃'s is nearly doubled), γ within about threefold. Some Mott insulators stay metallic. Its bands are r²SCAN's, or PBEsol's if that loop fails, lets a d count run away or loses a high spin. In our tests its gaps on r²SCAN's and PBEsol's bands differed by up to about 0.8 eV, either way. On r²SCAN's its γ was lower in 9 of 10 metals, typically by 15%, and so further below measurement in 8. On r²SCAN's bands over a third of the high-spin oxides of Mn, Fe and Co didn't settle, and so got no values. On PBEsol's, the fluoride MnF₂'s gap is 2 to 4 eV too narrow. Quantum ESPRESSO gives the bands and U. TRIQS gives the orbitals and lattice sums, and w2dynamics the Monte Carlo, which TRIQS repeats. Our own scripts run the loop, fit the self-energy, and derive gaps, masses and γ.", "caveats": ["A broad band may give none, though it holds many states. The gap is found from a self-energy that is continued from imaginary frequencies, so gaps that differ by under about 0.4 eV may differ only by noise.", "Hund's coupling, the double counting and the use of a U on anions were chosen here to suit measured gaps, masses and heat capacities, perhaps including this crystal's."]}, "values": {"paramagnet's_state_by_DMFT_(insulator_semimetal_bad_metal_damped_metal_or_Fermi_liquid)": "insulator", "paramagnet's_gap_by_DMFT_in_eV": 4.9, "magnetic_ions'_share_of_the_states_at_the_poorer_edge_of_the_gap_by_DMFT_taken_as_0_if_there_is_no_gap_or_a_wide_band_sets_it_in_%": 0, "mass_enhancement_by_DMFT": null, "electronic_heat_capacity_coefficient_γ_by_DMFT_per_formula_unit_in_mJ/(mol_K²)": null, "paramagnet's_largest_lasting_local_moment_along_one_axis_by_DMFT_in_μB": 0.1, "largest_instantaneous_local_moment_along_one_axis_by_DMFT_in_μB": 1.16}, "structure": {"cell": {"a": 15.625, "b": 3.787, "c": 9.138, "beta": 99.81}, "sites": [["K", "4i", 0.4545, 0, 0.2448], ["Ti", "4i", 0.1146, 0, 0.0965], ["Ti", "4i", 0.1709, 0, 0.4376], ["Ti", "4i", 0.2319, 0, 0.7761], ["O", "2a", 0, 0, 0], ["O", "4i", 0.0779, 0, 0.2908], ["O", "4i", 0.1346, 0, 0.6159], ["O", "4i", 0.1669, 0, 0.9157], ["O", "4i", 0.2392, 0, 0.2406], ["O", "4i", 0.2965, 0, 0.5716], ["O", "4i", 0.3581, 0, 0.887]], "relaxed_in": "r²SCAN", "starting_structure": "a measured one from the Crystallography Open Database"}, "notes_on_the_results": {"notes": ["DFT+DMFT of the paramagnet at 600 K, by w2dynamics and TRIQS on Quantum ESPRESSO's r²SCAN bands without spin (with a GGA's pseudopotentials). The p levels are lowered by a fixed U, from linear response in other compounds: 8 eV on O. The d shells have U from linear response in PBEsol and J at 70% of the free atom's: 4.6 and 0.57 eV for Ti1; 4.6 and 0.57 eV for Ti2; 4.7 and 0.57 eV for Ti3.", "The paramagnet is an insulator, with a gap of 4.9 eV, where the bands have a gap of 4.3 eV. In their nearest 0.5 eV, the main bodies of states are 1% Ti1 d, 2% Ti2 d and 2% Ti3 d on the filled side and 48% Ti1 d, 18% Ti2 d and 28% Ti3 d on the empty one.", "Ti1's d shell holds 1.45 electrons with its share of the bonds (1.67 in the bands), and that number fluctuates by ±0.93. Electrons in each orbital (x lies along a, and z at right angles to a and b): t₂g (dyz) 0.22; t₂g 0.23; t₂g (dxy) 0.24; eg 0.37; eg 0.39.", "Ti1's moment is 1.14 μB at any instant, as a root mean square along one axis, and 0.02 μB of that lasts rather than being screened. Its d states peak at about −5.2, +2.7 and +4.6 eV from the middle of the gap.", "Ti2's d shell holds 1.50 electrons with its share of the bonds (1.72 in the bands), and that number fluctuates by ±0.94. Electrons in each orbital (x lies along a, and z at right angles to a and b): mixed 0.23; mixed 0.26; mixed 0.26; mixed 0.37; dxz 0.39.", "Ti2's moment is 1.16 μB at any instant, as a root mean square along one axis, and 0.05 μB of that lasts rather than being screened. Its d states peak at about +3.3 and +5.8 eV from the middle of the gap.", "Ti3's d shell holds 1.49 electrons with its share of the bonds (1.72 in the bands), and that number fluctuates by ±0.93. Electrons in each orbital, lowest level first (x lies along a, and z at right angles to a and b): mixed 0.20; mixed 0.27; mixed 0.28; mixed 0.36; dxz 0.39.", "Ti3's moment is 1.16 μB at any instant, as a root mean square along one axis, and 0.00 μB of that lasts rather than being screened. Its d states peak at about −5.1, +3.6 and +5.2 eV from the middle of the gap. Peaks that lie over 1 eV away are rough, and may merge. A broad band may give none, though it holds many states. The gap is found from a self-energy that is continued from imaginary frequencies, so gaps that differ by under about 0.4 eV may differ only by noise."]}, "run_times": {"this_calculation": ["Quantum ESPRESSO, DFPT@PBEsol linear-response Hubbard U with its ground state, 2 runs (21 atoms, coarse k- and q-meshes): 29 min (2 perturbed atoms) and 40 min (3 perturbed atoms) on 16 vCPUs (Intel Xeon)."]}}